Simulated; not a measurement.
{"case": "Y in place of Mo at the interface of MoSi₂(110) on Si(001)", "method": "The results below are calculated by density functional theory, and not measured. Each follows the name of its functional. The learned potential PET-MAD relaxed 210 starting structures. From its lowest and undistorted sites, r²SCAN in our DFT code (PAW, 500 eV, Gaussian smearing of 0.1 eV) relaxed 16 to 0.02 eV/Å on a shifted 3×2 k-mesh, and gave the listed sites' values on 6×4. The slab has a dipole correction. Its two ends are held, at the distance that PET-MAD's relaxation or else the clean cell gave, unless r²SCAN's stress across it was over 0.3 GPa and so reset that. HSE06, also in our DFT code, ran on the whole cell at r²SCAN's structures. Its value is its difference from r²SCAN on 3×2, added to r²SCAN's. Taking that on 2×1 instead moves the energies and shifts that are given by up to 0.10 eV. For 1 of HSE06's sites our DFT code warned that a state with a gap or unpaired electrons might lie lower, which wasn't pursued. Band edges are the bulk crystal's in the same functional, placed in the cell by the potential at its atoms. For the lower density, only each region's lowest site, and any undistorted rival of a distorted one, were relaxed again by r²SCAN in a wider cell, with spin where they had it and values on 2×3. The meshes leave a change of under about 0.03 eV between the densities unresolved. A site has spin only where a moment is given. Nothing has spin–orbit coupling.", "check_against_measurements": "This method failed its check against measurements: r²SCAN missed 14 segregation and partition energies at silicides and germanides by 0.46 eV (root mean square), against 0.28 eV for guessing zero, though nearly all of those rest on one study each and about half weren't at equilibrium. Its shifts at the lowest site missed 22 measured changes in the effective barrier, mostly at unknown densities of dopant, by 0.26 eV, against 0.29 eV for guessing no change, and had the right sign for only 11 of the 15 that were 0.1 eV or more. No measurement tested the segregation energy from the semiconductor's interior, which site is lowest, the barriers themselves, or any value in HSE06 or at the lower density.", "numerical_checks": "In 24 cases at contacts, r²SCAN single points in VASP came within 0.08 eV of our DFT code's for one segregation energy each and any shift, and a finer k-mesh moved those by up to 0.04 eV. A longer search found no lower site for that energy but for a form of Se in Si that only a dense sheet can take. A slab thinner by a fifth moved four dopants' energies at one contact by up to 0.07 eV from the semiconductor's interior and 0.13 eV from the metal's.", "limits": "This is one ordered interface at 0 K, with one dopant atom in each cell. It has no steps, dislocations, vacancies, clusters or second phases, which can dominate a real sample, and nothing tests whether so much of the dopant would dissolve.", "interface": "Calculated figures here are r²SCAN's, unless another method is named. MoSi₂ (C11b, space group I4/mmm, with a = 3.20 and c = 7.82 Å before straining) is laid with its (110) face on Si(001), and its [1 −1 1] direction along the semiconductor's [1 1 0]. The semiconductor has r²SCAN's own lattice, and the contact is strained to fit it, by +2.3% along that direction and −1.8% across it. This orientation was picked because it fits a small cell, and needn't be the one in which a real film grows. The Si ends in a plane of 6 Si, with 2 bonds between those atoms. The next plane has 2 Si, and the one over it 10 Si and 5 Mo. At the interface, 2 Si lie off the contact's own sites, and are counted with it. The bonds from the semiconductor to the contact, up to 1.2 times the sum of the covalent radii, are 8 Si–Si of 2.41 to 2.62 Å and 6 Si–Mo of 2.50 to 2.71 Å. The slab has 29 Å of the semiconductor under 15 Å of the contact. The contact's far face is held on the strained crystal's sites, and is bare. Hydrogen closes every bond of the semiconductor's far face. The learned potential PET-MAD searched over where each crystal ends and how the two lie, with single atoms of Mo and Si added or removed, and r²SCAN relaxed 10 of its lowest structures. The lowest of those was taken. Short anneals with that potential then found no lower arrangement of the same atoms, and in r²SCAN another is only 0.15 eV higher. The search may have missed a lower structure, and kept only abrupt ones, so any mixing or further reaction of the two crystals is left out. The structure wasn't compared with a measured one.", "definitions": "The segregation energy is that of the cell with Y on the lowest site found at the interface, less that with it on the lowest found in one side's interior, both in place of Mo. It is negative where the dopant prefers the interface, which reaches from about 3.7 Å under the boundary to 3.2 Å over it. The boundary is the height at which Si, below, meets MoSi₂. The energies in sites count from that lowest site at the interface. Every cell is neutral and has one dopant, so in an interior too the dopants form a sheet. Its carriers can pass to the other side, 1 to 2 nm away, so that reference isn't a bulk crystal's at a set Fermi level. The shift is the doped cell's barrier for electrons less the clean cell's, from the electrostatic potential at the deep atoms of each side, so that it includes any band bending in the first 1 to 2 nm. The barrier for holes changes by as much the other way. A barrier lies between the Fermi level and a band edge of bulk Si, and is negative where the Fermi level is in that band. Y was also tried in place of Si or as an interstitial, with DFT only where the potential put that near the lowest. Sites that replace different atoms are compared at the chemical potentials that the crystals Si and MoSi₂ set.", "warnings": ["Some of these results are doubtful; see the notes after them."], "dopant_density_in_1e14_per_cm2": 1.12, "segregation_energy_eV": {"from the interior of MoSi₂": {"r2SCAN": -2.5, "HSE06": -2.77}}, "electron_barrier_shift_eV": {"r2SCAN": -0.16, "HSE06": -0.21}, "lowest_site_at_the_interface": {"relaxed_in": "r2SCAN", "place": "the second atomic layer of MoSi₂", "sort": "in place of Mo", "height_over_the_boundary_A": 1.4, "neighbours": "12 Si at 2.74 to 3.58 Å and 2 Mo at 3.60 to 3.71 Å", "replaces_atom": 173, "moved_off_that_site_A": 0.7, "largest_move_of_another_atom_A": 0.7}, "barriers_eV": {"r2SCAN": {"clean": {"for electrons": 0.61, "for holes": 0.17}, "doped": {"for electrons": 0.45, "for holes": 0.33}}, "HSE06": {"clean": {"for electrons": 0.82, "for holes": 0.33}, "doped": {"for electrons": 0.61, "for holes": 0.54}}}, "at_a_lower_density_in_r2SCAN": {"dopant_density_in_1e14_per_cm2": 0.56, "segregation_energy_eV": {"from the interior of MoSi₂": -2.6}, "electron_barrier_shift_eV": -0.11, "neighbours_at_the_interface": "12 Si at 2.78 to 3.69 Å and 2 Mo at 3.59 to 3.70 Å"}, "over_all_sorts_of_site_in_r2SCAN": {"lowest_sort": {"at the interface": "in place of Si", "inside Si": "as an interstitial", "inside MoSi₂": "in place of Mo"}, "segregation_energy_eV": {"from the interior of Si": -4.29, "from the interior of MoSi₂": -3.95}, "electron_barrier_shift_eV": -0.26}, "sites": [{"relaxed_in": "r2SCAN", "place": "the interior of Si", "sort": "as an interstitial", "height_over_the_boundary_A": -13.9, "neighbours": "10 Si at 2.58 to 2.89 Å", "counts_as_the_interface": false, "energy_eV": {"r2SCAN": 2.85}, "raises_the_upper_ends_levels_against_the_lowers_by_eV": {"r2SCAN": 0.54}}, {"relaxed_in": "r2SCAN", "place": "the first atomic layer of MoSi₂", "sort": "in place of Si", "height_over_the_boundary_A": -0.1, "neighbours": "10 Si at 2.68 to 3.50 Å and 2 Mo at 2.94 to 3.52 Å", "replaces_atom": 191, "moved_off_that_site_A": 0.9, "counts_as_the_interface": true, "energy_eV": {"r2SCAN": -1.45, "HSE06": -1.38}, "electron_barrier_shift_eV": {"r2SCAN": -0.26, "HSE06": -0.29}}, {"relaxed_in": "r2SCAN", "place": "the interface", "sort": "in place of Si", "height_over_the_boundary_A": 0.3, "neighbours": "10 Si at 2.78 to 3.41 Å and 3 Mo at 2.94 to 3.58 Å", "replaces_atom": 181, "moved_off_that_site_A": 1.8, "counts_as_the_interface": true, "energy_eV": {"r2SCAN": -1.37}, "electron_barrier_shift_eV": {"r2SCAN": -0.23}}, {"relaxed_in": "r2SCAN", "place": "the second atomic layer of MoSi₂", "sort": "in place of Mo", "height_over_the_boundary_A": 1.4, "neighbours": "12 Si at 2.74 to 3.58 Å and 2 Mo at 3.60 to 3.71 Å", "replaces_atom": 173, "moved_off_that_site_A": 0.7, "largest_move_of_another_atom_A": 0.7, "counts_as_the_interface": true, "energy_eV": {"r2SCAN": 0.0, "HSE06": 0.0}, "electron_barrier_shift_eV": {"r2SCAN": -0.16, "HSE06": -0.21}}, {"relaxed_in": "r2SCAN", "place": "the second atomic layer of MoSi₂", "sort": "in place of Mo", "height_over_the_boundary_A": 1.4, "neighbours": "12 Si at 2.70 to 3.54 Å and 2 Mo at 3.51 to 3.74 Å", "replaces_atom": 155, "moved_off_that_site_A": 0.8, "largest_move_of_another_atom_A": 0.9, "counts_as_the_interface": true, "energy_eV": {"r2SCAN": 0.4}, "electron_barrier_shift_eV": {"r2SCAN": -0.08}}, {"relaxed_in": "r2SCAN", "place": "the second atomic layer of MoSi₂", "sort": "in place of Mo", "height_over_the_boundary_A": 1.4, "neighbours": "11 Si at 2.72 to 3.57 Å and 2 Mo at 3.62 to 3.66 Å", "replaces_atom": 164, "moved_off_that_site_A": 0.6, "counts_as_the_interface": true, "energy_eV": {"r2SCAN": 0.22}, "electron_barrier_shift_eV": {"r2SCAN": -0.11}}, {"relaxed_in": "r2SCAN", "place": "the second atomic layer of MoSi₂", "sort": "in place of Mo", "height_over_the_boundary_A": 1.5, "neighbours": "11 Si at 2.68 to 3.37 Å and 2 Mo at 3.57 to 3.61 Å", "replaces_atom": 182, "moved_off_that_site_A": 0.6, "largest_move_of_another_atom_A": 0.7, "counts_as_the_interface": true, "energy_eV": {"r2SCAN": 0.19}, "electron_barrier_shift_eV": {"r2SCAN": -0.18}}, {"relaxed_in": "r2SCAN", "place": "the interior of MoSi₂", "sort": "in place of Mo", "height_over_the_boundary_A": 8.8, "neighbours": "10 Si at 2.66 to 2.77 Å and 4 Mo at 3.19 to 3.23 Å", "replaces_atom": 229, "counts_as_the_interface": false, "energy_eV": {"r2SCAN": 2.5, "HSE06": 2.77}}], "change_in_an_electrons_potential_energy": {"about": "In r²SCAN, with the dopant on that lowest site: the median over the other atoms in slices of 4 Å, against the deep atoms of Si.", "height_over_the_boundary_A": [-29, -26, -22, -18, -14, -10, -6, -2, 2, 5, 10, 14], "eV": [0.0, 0.0, 0.0, 0.0, 0.0, 0.0, -0.01, -0.03, 0.22, 0.14, 0.16, 0.17]}, "structures": {"about": "Cartesian positions in Å, both relaxed in r²SCAN. The doped one has the lowest site at the interface, and began from PET-MAD's relaxed structure. Atoms count from 1.", "cell": [[-7.6993, 0.0, 0.0], [-3.8496, -11.5489, 0.0], [0.0, 0.0, 58.7172]], "boundary_z": 36.64, "held_atoms": [1, 2, 9, 10, 17, 18, 25, 26, 33, 34, 41, 42, 49, 50, 51, 52, 53, 54, 55, 56, 57, 58, 59, 60, 198, 199, 200, 201, 202, 203, 210, 211, 212, 213, 214, 215, 222, 223, 224, 225, 226, 227, 234, 235, 236, 237, 238, 239, 246, 247, 248, 249, 250, 251], "clean": ["Si -3.856 -9.312 7.873", "Si -5.780 -1.961 9.158", "Si -5.780 -0.032 10.518", "Si -3.855 -3.843 11.878", "Si -3.855 -1.918 13.239", "Si -1.930 -5.771 14.599", "Si -1.930 -3.846 15.961", "Si -7.704 -7.695 17.320", "Si -3.856 -5.462 7.873", "Si -9.630 -9.660 9.159", "Si -9.630 -7.731 10.518", "Si -7.705 -11.543 11.878", "Si -7.705 -9.618 13.238", "Si -1.930 -1.921 14.600", "Si -5.779 -11.545 15.961", "Si -7.704 -3.846 17.322", "Si -7.705 -9.312 7.873", "Si -1.931 -1.961 9.158", "Si -1.931 -0.032 10.518", "Si -7.705 -3.843 11.878", "Si -7.705 -1.918 13.239", "Si -5.780 -5.771 14.599", "Si -5.780 -3.846 15.961", "Si -3.855 -7.696 17.321", "Si -7.705 -5.462 7.873", "Si -5.781 -9.660 9.159", "Si -5.780 -7.731 10.518", "Si -3.855 -11.543 11.878", "Si -3.855 -9.618 13.238", "Si -5.780 -1.921 14.600", "Si -9.629 -11.545 15.961", "Si -3.855 -3.846 17.322", "Si -7.705 -1.613 7.873", "Si -5.780 -5.810 9.159", "Si -5.780 -3.881 10.518", "Si -3.855 -7.693 11.878", "Si -3.855 -5.768 13.238", "Si -9.629 -9.621 14.599", "Si -9.630 -7.696 15.960", "Si -7.704 -11.544 17.322", "Si -3.856 -1.613 7.873", "Si -9.630 -5.810 9.159", "Si -1.930 -3.881 10.518", "Si -7.705 -7.693 11.878", "Si -7.705 -5.768 13.238", "Si -5.780 -9.621 14.599", "Si -5.780 -7.696 15.959", "Si -3.854 -11.544 17.322", "H -3.856 -7.839 7.670", "H -3.856 -9.879 6.500", "H -3.855 -6.029 6.500", "H -3.856 -3.989 7.670", "H -7.705 -7.839 7.670", "H -7.705 -9.879 6.500", "H -7.705 -3.989 7.671", "H -7.705 -6.029 6.500", "H -7.705 -0.140 7.669", "H -7.705 -2.180 6.500", "H -3.856 -0.140 7.670", "H -3.856 -2.179 6.500", "Si -7.704 -5.772 18.683", "Si -5.779 -9.619 20.045", "Si -5.778 -7.695 21.409", "Si -3.854 -11.541 22.764", "Si -3.854 -9.621 24.134", "Si -5.785 -1.925 25.479", "Si -5.780 -0.010 26.845", "Si -3.849 -3.821 28.200", "Si -7.704 -1.921 18.682", "Si -5.779 -5.772 20.044", "Si -5.779 -3.847 21.402", "Si -3.854 -7.694 22.774", "Si -3.852 -5.767 24.134", "Si -9.625 -9.623 25.494", "Si -9.617 -7.693 26.849", "Si -3.863 -0.011 28.216", "Si -3.855 -5.772 18.683", "Si -9.629 -9.618 20.045", "Si -9.629 -7.695 21.410", "Si -7.705 -11.545 22.766", "Si -7.702 -9.623 24.131", "Si -1.932 -1.921 25.478", "Si -1.936 -0.008 26.852", "Si -7.713 -3.837 28.231", "Si -3.854 -1.920 18.682", "Si -1.930 -5.773 20.044", "Si -1.930 -3.847 21.402", "Si -7.702 -7.695 22.771", "Si -7.700 -5.766 24.128", "Si -5.780 -9.624 25.497", "Si -5.778 -7.690 26.848", "Si -0.005 -0.020 28.202", "Si -7.704 -9.618 18.683", "Si -1.929 -1.920 20.044", "Si -5.780 -11.544 21.404", "Si -7.704 -3.845 22.762", "Si -7.707 -1.919 24.118", "Si -5.779 -5.762 25.495", "Si -5.787 -3.834 26.859", "Si -3.848 -7.688 28.197", "Si -3.854 -9.619 18.683", "Si -5.779 -1.920 20.044", "Si -9.629 -11.543 21.404", "Si -3.854 -3.849 22.763", "Si -3.858 -1.925 24.121", "Si -1.922 -5.766 25.491", "Si -1.924 -3.835 26.847", "Si -7.695 -7.692 28.221", "Si -3.836 -1.923 29.603", "Si -1.973 -5.756 30.933", "Si -1.922 -3.853 32.334", "Si -7.795 -7.653 33.459", "Si -7.775 -5.882 34.981", "Si -6.288 -8.710 36.560", "Si -7.705 -9.632 29.564", "Si -1.915 -1.905 30.991", "Si -5.693 -11.505 32.349", "Si -7.692 -3.898 33.704", "Si -7.542 -2.010 35.078", "Si -5.976 -6.318 36.410", "Si -7.694 -1.919 29.611", "Si -5.763 -5.743 30.910", "Si -5.752 -3.871 32.350", "Si -4.010 -7.735 33.654", "Si -3.949 -5.806 35.091", "Si -9.625 -8.876 36.279", "Si -3.852 -9.633 29.526", "Si -5.756 -1.939 30.973", "Si -9.564 -11.528 32.285", "Si -3.821 -3.825 33.734", "Si -3.722 -1.792 35.027", "Si -9.705 -6.485 36.242", "Si -3.859 -5.746 29.537", "Si -9.650 -9.627 30.901", "Si -9.777 -7.708 32.252", "Si -7.647 -11.451 33.667", "Si -7.757 -9.443 34.928", "Si -1.781 -1.751 36.389", "Si -7.719 -5.766 29.590", "Si -5.757 -9.648 30.892", "Si -5.836 -7.704 32.189", "Si -7.574 -0.044 33.706", "Si -3.810 -9.670 35.106", "Si -5.587 -1.819 36.459", "Si -7.582 -3.050 38.649", "Mo -10.034 -7.574 38.612", "Si -8.727 -5.231 38.451", "Si -1.766 -1.847 40.937", "Mo -4.283 -6.435 40.936", "Si -3.026 -4.115 40.914", "Si -3.675 -0.670 43.191", "Mo -6.232 -5.285 43.190", "Si -4.949 -2.950 43.187", "Si -3.536 -5.362 38.739", "Mo -6.191 -9.890 38.767", "Si -4.864 -7.569 38.569", "Si -5.599 -4.145 40.949", "Mo -8.162 -8.740 40.895", "Si -6.857 -6.423 40.871", "Si -7.522 -2.990 43.167", "Mo -10.075 -7.588 43.182", "Si -8.795 -5.267 43.167", "Si -3.630 -9.902 38.716", "Mo -2.417 -2.957 38.682", "Si -1.130 -0.745 38.779", "Si -5.584 -8.735 40.898", "Mo -4.311 -1.810 40.958", "Si -6.887 -11.038 40.931", "Si -7.519 -7.608 43.149", "Mo -6.235 -0.658 43.192", "Si -8.792 -9.876 43.158", "Si -7.470 -7.570 38.577", "Mo -6.272 -0.667 38.702", "Si -8.763 -9.938 38.477", "Si -9.408 -6.447 40.850", "Mo -4.311 -11.044 40.942", "Si -3.007 -8.715 40.914", "Si -3.665 -5.300 43.170", "Mo -6.231 -9.895 43.188", "Si -4.942 -7.570 43.176", "Si -3.705 -0.643 38.687", "Mo -6.192 -5.267 38.728", "Si -5.084 -2.856 38.810", "Si -9.449 -11.054 40.876", "Mo -8.165 -4.115 40.942", "Si -6.892 -1.793 40.904", "Si -3.665 -9.913 43.171", "Mo -2.387 -2.968 43.197", "Si -1.095 -0.643 43.184", "Si -4.937 -10.931 36.826", "Si -4.473 -4.067 36.985", "Si -9.444 -11.068 45.432", "Mo -8.157 -4.126 45.445", "Si -6.870 -1.796 45.433", "Si -3.668 -9.914 47.696", "Mo -2.382 -2.969 47.702", "Si -1.094 -0.642 47.696", "Si -5.594 -8.762 49.956", "Mo -4.307 -1.814 49.956", "Si -6.870 -11.035 49.956", "Si -7.518 -7.607 52.217", "Mo -6.231 -0.659 52.217", "Si -8.794 -9.880 52.217", "Si -1.745 -1.833 45.438", "Mo -4.306 -6.435 45.447", "Si -3.021 -4.109 45.437", "Si -3.670 -0.676 47.697", "Mo -6.232 -5.280 47.701", "Si -4.945 -2.953 47.697", "Si -9.443 -11.072 49.956", "Mo -8.156 -4.124 49.956", "Si -6.870 -1.796 49.956", "Si -3.668 -9.917 52.217", "Mo -2.382 -2.969 52.217", "Si -1.095 -0.641 52.217", "Si -9.442 -6.452 45.432", "Mo -4.308 -11.051 45.446", "Si -3.017 -8.724 45.429", "Si -3.669 -5.297 47.697", "Mo -6.232 -9.898 47.702", "Si -4.944 -7.572 47.696", "Si -5.594 -4.143 49.956", "Mo -8.156 -8.744 49.956", "Si -6.870 -6.415 49.956", "Si -7.518 -2.988 52.217", "Mo -10.081 -7.589 52.217", "Si -8.794 -5.261 52.217", "Si -5.596 -4.145 45.436", "Mo -8.155 -8.744 45.442", "Si -6.871 -6.419 45.432", "Si -7.519 -2.987 47.696", "Mo -10.081 -7.589 47.701", "Si -8.794 -5.263 47.695", "Si -1.744 -1.833 49.956", "Mo -4.307 -6.434 49.956", "Si -3.020 -4.106 49.956", "Si -3.668 -0.678 52.217", "Mo -6.231 -5.279 52.217", "Si -4.944 -2.951 52.217", "Si -5.593 -8.759 45.435", "Mo -4.308 -1.815 45.451", "Si -6.869 -11.033 45.438", "Si -7.519 -7.606 47.695", "Mo -6.232 -0.659 47.701", "Si -8.794 -9.881 47.695", "Si -9.443 -6.452 49.956", "Mo -4.307 -11.053 49.956", "Si -3.020 -8.725 49.956", "Si -3.668 -5.297 52.217", "Mo -6.231 -9.899 52.217", "Si -4.944 -7.570 52.217"], "doped": ["Si -3.856 -9.312 7.784", "Si -5.780 -1.961 9.069", "Si -5.785 -0.035 10.430", "Si -3.862 -3.858 11.791", "Si -3.866 -1.937 13.153", "Si -1.943 -5.799 14.515", "Si -1.947 -3.877 15.877", "Si -7.723 -7.736 17.239", "Si -3.856 -5.462 7.784", "Si -9.630 -9.660 9.069", "Si -9.635 -7.734 10.430", "Si -7.712 -11.558 11.791", "Si -7.716 -9.636 13.152", "Si -1.942 -1.949 14.516", "Si -5.796 -11.576 15.878", "Si -7.723 -3.887 17.240", "Si -7.705 -9.312 7.784", "Si -1.931 -1.961 9.069", "Si -1.936 -0.035 10.430", "Si -7.711 -3.858 11.791", "Si -7.716 -1.937 13.153", "Si -5.792 -5.799 14.515", "Si -5.797 -3.877 15.877", "Si -3.873 -7.736 17.239", "Si -7.705 -5.462 7.784", "Si -5.781 -9.660 9.069", "Si -5.786 -7.734 10.430", "Si -3.862 -11.558 11.791", "Si -3.866 -9.636 13.152", "Si -5.792 -1.949 14.516", "Si -9.646 -11.576 15.878", "Si -3.873 -3.887 17.239", "Si -7.705 -1.613 7.783", "Si -5.780 -5.810 9.069", "Si -5.785 -3.884 10.430", "Si -3.862 -7.708 11.791", "Si -3.866 -5.787 13.152", "Si -9.642 -9.648 14.515", "Si -9.646 -7.727 15.877", "Si -7.723 -11.585 17.240", "Si -3.856 -1.613 7.784", "Si -9.630 -5.810 9.069", "Si -1.936 -3.884 10.430", "Si -7.712 -7.708 11.791", "Si -7.716 -5.787 13.152", "Si -5.792 -9.648 14.515", "Si -5.797 -7.727 15.876", "Si -3.873 -11.585 17.241", "H -3.856 -7.839 7.581", "H -3.856 -9.879 6.411", "H -3.855 -6.029 6.411", "H -3.856 -3.989 7.581", "H -7.705 -7.839 7.581", "H -7.705 -9.879 6.411", "H -7.705 -3.989 7.581", "H -7.705 -6.029 6.411", "H -7.705 -0.140 7.580", "H -7.705 -2.180 6.411", "H -3.856 -0.140 7.581", "H -3.856 -2.179 6.411", "Si -7.727 -5.815 18.602", "Si -5.804 -9.671 19.966", "Si -5.806 -7.750 21.330", "Si -3.884 -11.610 22.684", "Si -3.886 -9.694 24.051", "Si -5.819 -2.002 25.405", "Si -5.817 -0.086 26.767", "Si -3.893 -3.909 28.141", "Si -7.727 -1.965 18.601", "Si -5.804 -5.825 19.964", "Si -5.808 -3.903 21.326", "Si -3.884 -7.760 22.696", "Si -3.886 -5.837 24.060", "Si -9.660 -9.701 25.412", "Si -9.659 -7.781 26.776", "Si -3.906 -0.098 28.146", "Si -3.877 -5.815 18.602", "Si -9.653 -9.671 19.966", "Si -9.657 -7.750 21.332", "Si -7.735 -11.612 22.686", "Si -7.735 -9.691 24.050", "Si -1.970 -1.998 25.406", "Si -1.977 -0.088 26.779", "Si -7.753 -3.923 28.156", "Si -3.877 -1.965 18.601", "Si -1.954 -5.826 19.964", "Si -1.958 -3.904 21.324", "Si -7.732 -7.759 22.694", "Si -7.735 -5.834 24.056", "Si -5.812 -9.707 25.414", "Si -5.813 -7.782 26.767", "Si -0.042 -0.103 28.123", "Si -7.727 -9.662 18.602", "Si -1.954 -1.975 19.963", "Si -5.808 -11.601 21.324", "Si -7.735 -3.911 22.687", "Si -7.742 -1.988 24.045", "Si -5.814 -5.841 25.424", "Si -5.825 -3.914 26.788", "Si -3.891 -7.783 28.128", "Si -3.877 -9.662 18.603", "Si -5.803 -1.975 19.963", "Si -9.657 -11.601 21.323", "Si -3.884 -3.915 22.687", "Si -3.892 -1.993 24.045", "Si -1.960 -5.845 25.423", "Si -1.968 -3.914 26.779", "Si -7.731 -7.804 28.136", "Si -3.880 -2.005 29.543", "Si -1.992 -5.888 30.831", "Si -1.893 -3.967 32.181", "Si -7.882 -7.808 33.423", "Si -7.889 -5.985 34.870", "Si -6.200 -8.921 36.467", "Si -7.758 -9.732 29.509", "Si -1.942 -1.983 30.910", "Si -5.743 -11.610 32.318", "Si -7.719 -3.981 33.638", "Si -7.632 -2.119 35.095", "Si -6.356 -6.569 36.472", "Si -7.726 -1.999 29.532", "Si -5.827 -5.855 30.832", "Si -5.785 -3.981 32.264", "Si -4.111 -7.866 33.589", "Si -3.858 -5.922 34.915", "Si -9.714 -8.993 36.294", "Si -3.906 -9.728 29.464", "Si -5.805 -2.026 30.918", "Si -9.635 -11.623 32.257", "Si -3.786 -3.979 33.533", "Si -3.655 -2.007 34.833", "Si -9.742 -6.612 36.201", "Si -3.906 -5.846 29.471", "Si -9.711 -9.733 30.847", "Si -9.852 -7.814 32.195", "Si -7.712 -11.568 33.630", "Si -7.834 -9.575 34.942", "Si -1.913 -1.898 36.408", "Si -7.756 -5.877 29.483", "Si -5.810 -9.757 30.842", "Si -5.929 -7.809 32.128", "Si -7.633 -0.131 33.718", "Si -3.936 -9.742 35.137", "Si -5.456 -2.544 36.157", "Si -7.523 -3.108 38.692", "Mo -10.040 -7.515 38.610", "Si -8.760 -5.206 38.568", "Si -1.751 -1.859 40.977", "Mo -4.289 -6.408 40.923", "Si -3.031 -4.113 40.912", "Si -3.673 -0.661 43.171", "Mo -6.223 -5.270 43.190", "Si -4.948 -2.935 43.162", "Si -3.567 -5.248 38.598", "Mo -6.212 -9.834 38.782", "Si -4.884 -7.553 38.644", "Si -5.584 -4.125 40.908", "Mo -8.155 -8.702 40.931", "Si -6.864 -6.419 40.915", "Si -7.512 -2.971 43.157", "Mo -10.079 -7.571 43.190", "Si -8.790 -5.256 43.180", "Si -3.715 -9.709 38.732", "Mo -2.344 -2.947 38.776", "Si -1.187 -0.723 38.905", "Si -5.578 -8.714 40.921", "Mo -4.332 -1.781 40.890", "Si -6.892 -11.037 40.914", "Si -7.516 -7.592 43.176", "Mo -6.228 -0.646 43.174", "Si -8.788 -9.872 43.142", "Si -7.478 -7.585 38.568", "Y -6.303 -0.524 38.012", "Si -8.733 -9.756 38.637", "Si -9.421 -6.424 40.877", "Mo -4.281 -11.041 40.934", "Si -3.001 -8.686 40.936", "Si -3.665 -5.285 43.179", "Mo -6.220 -9.887 43.178", "Si -4.937 -7.552 43.175", "Si -3.583 -0.672 38.600", "Mo -6.232 -5.332 38.717", "Si -4.893 -2.967 38.599", "Si -9.450 -11.041 40.815", "Mo -8.140 -4.128 40.950", "Si -6.861 -1.774 40.852", "Si -3.657 -9.900 43.183", "Mo -2.391 -2.956 43.189", "Si -1.091 -0.627 43.180", "Si -5.080 -11.107 36.849", "Si -4.879 -4.734 36.669", "Si -9.441 -11.062 45.426", "Mo -8.155 -4.112 45.440", "Si -6.865 -1.785 45.425", "Si -3.667 -9.911 47.696", "Mo -2.380 -2.964 47.700", "Si -1.093 -0.637 47.697", "Si -5.594 -8.762 49.956", "Mo -4.307 -1.814 49.956", "Si -6.870 -11.035 49.956", "Si -7.518 -7.607 52.217", "Mo -6.231 -0.659 52.217", "Si -8.794 -9.880 52.217", "Si -1.742 -1.822 45.437", "Mo -4.303 -6.425 45.449", "Si -3.020 -4.099 45.441", "Si -3.669 -0.672 47.695", "Mo -6.230 -5.274 47.700", "Si -4.944 -2.947 47.696", "Si -9.443 -11.072 49.956", "Mo -8.156 -4.124 49.956", "Si -6.870 -1.796 49.956", "Si -3.668 -9.917 52.217", "Mo -2.382 -2.969 52.217", "Si -1.095 -0.641 52.217", "Si -9.440 -6.443 45.439", "Mo -4.304 -11.042 45.443", "Si -3.015 -8.717 45.434", "Si -3.668 -5.292 47.699", "Mo -6.231 -9.894 47.699", "Si -4.943 -7.567 47.697", "Si -5.594 -4.143 49.956", "Mo -8.156 -8.744 49.956", "Si -6.870 -6.415 49.956", "Si -7.518 -2.988 52.217", "Mo -10.081 -7.589 52.217", "Si -8.794 -5.260 52.217", "Si -5.592 -4.131 45.433", "Mo -8.153 -8.737 45.439", "Si -6.866 -6.407 45.435", "Si -7.517 -2.980 47.695", "Mo -10.079 -7.584 47.701", "Si -8.792 -5.256 47.696", "Si -1.744 -1.833 49.956", "Mo -4.307 -6.434 49.956", "Si -3.020 -4.106 49.956", "Si -3.668 -0.678 52.217", "Mo -6.231 -5.279 52.217", "Si -4.944 -2.951 52.217", "Si -5.591 -8.752 45.435", "Mo -4.305 -1.806 45.441", "Si -6.867 -11.027 45.432", "Si -7.517 -7.603 47.695", "Mo -6.230 -0.654 47.698", "Si -8.792 -9.878 47.695", "Si -9.443 -6.452 49.956", "Mo -4.307 -11.053 49.956", "Si -3.020 -8.725 49.956", "Si -3.668 -5.297 52.217", "Mo -6.231 -9.898 52.217", "Si -4.944 -7.570 52.217"]}, "notes_on_the_results": {"warnings": ["At the interface r²SCAN puts Y 1.45 eV lower in place of Si, so the main values aren't those of its lowest site."]}, "run_times": ["r²SCAN relaxation in our DFT code, 28 runs (251 to 252 atoms): 303 to 738 s each on 16 vCPUs (AMD EPYC).", "search of the dopant's sites with the learned potential PET-MAD (251 atoms): 765 s on 16 vCPUs (Intel Xeon).", "r²SCAN single point in our DFT code, 10 runs (2 to 251 atoms): 3 to 193 s each on 16 vCPUs (AMD EPYC).", "r²SCAN single point in our DFT code, 13 runs (251 to 502 atoms): 242 to 708 s each on 32 vCPUs (AMD EPYC).", "run in our DFT code that needed a larger machine (252 atoms): 696 s on 16 vCPUs (AMD EPYC).", "r²SCAN relaxation in our DFT code, 4 runs (252 to 502 atoms): 795 to 1,382 s each on 32 vCPUs (AMD EPYC).", "run in our DFT code that needed a larger machine (252 atoms): 669 s on 60 vCPUs (Intel Xeon).", "r²SCAN single point in our DFT code (252 atoms): 2,678 s on 60 vCPUs (Intel Xeon).", "HSE06 single point in our DFT code, 8 runs (251 atoms): 140 to 519 s each on 32 vCPUs (AMD EPYC).", "HSE06 single point in our DFT code (2 atoms): 7 s on 16 vCPUs (AMD EPYC).", "HSE06 single point in our DFT code (3 atoms): 37 s on 16 vCPUs (AMD EPYC).", "r²SCAN band edges of a bulk crystal in our DFT code, 2 runs (2 atoms): 5 s each on 16 vCPUs (AMD EPYC).", "HSE06 band edges of a bulk crystal in our DFT code (2 atoms): 7 s on 16 vCPUs (AMD EPYC)."]}